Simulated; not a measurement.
{"title": "Diffusion of Ni through C49 TiSi₂, by Ti vacancies", "series": ["Guests in C49 TiSi₂, on the Ti site", "Ni in silicides, on a metal's site"], "method": "Plane-wave PAW DFT in our DFT code, in a neutral periodic cell of the ideal crystal, of fixed size, at 0 K, with no zero-point energy or spin–orbit coupling. The learned potentials PET-MAD-S 1.6 and PET-OMat-S 1.0 proposed starting structures, and give none of the values. r²SCAN relaxed them with quicker settings: a 2×2×2 k-mesh, a smearing of 0.2 eV, coarser grids, larger cores for a host's late metals, and plane waves that fade out around 390 eV. r²SCAN's energies are single points at those structures, on a 5×5×5 mesh (interpolated from a coarser one) with that cutoff at 510 eV and a search for lower electronic and magnetic states, and are extrapolated from a smearing of 0.1 eV to none. PBEsol, RPBE and optB86b-vdW gave single points on the coarse mesh, with spin only where r²SCAN has moments and with those structures stretched to each one's own lattice, and take r²SCAN's correction for the mesh.", "search": "As the barrier was high, each potential led a search of its own. In the one that is kept, the potential found 29 forms and tried 242 paths between them. Over both, r²SCAN made 74 relaxations, screened the saddles that could matter by single points, and made 90 climbing-image elastic bands, from bent starts. No saddle's vibrations were calculated. The search allows one vacancy, within 6.0 Å of the guest, and at most one host atom on a wrong site, so it leaves out clusters of vacancies. This is diffusion through the perfect lattice, while in a real film grain boundaries are often much faster.", "definitions": "The migration barrier is the highest saddle of the lowest path found on which the guest can travel without end, over the defect's lowest form. The pair has to travel as a whole, so the vacancy must also get round the guest, or leave it and come back. A binding energy is positive where the two attract. The activation energies are the highest saddle over the lone guest on its site, with and without the cost of making the vacancy, and hold at low temperature while few guests are paired. But where a vacancy costs less than the binding energy, most guests on these sites are paired in equilibrium, so the one with equilibrium vacancies counts from the pair, and equals the migration barrier. Clusters aren't allowed for. A guest that prefers another sort of site has to pay that difference too. A removed host atom goes to a reservoir at either of two limits. Each is where the host meets that pure element (hexagonal close-packed Ti; diamond-cubic Si) or, if that comes first, where the other element's vacancies cost nothing. Each method has its own limits, which are named as in r²SCAN. These are outer bounds, which ignore antisites, the host's other compounds and any that the guest would form. A relaxation volume is by how much the defect would swell the crystal at a fixed shape (which the bulk modulus also assumes), and directions are on the conventional cell's three axes.", "known_errors": "Against measurements, the main method's activation energies with equilibrium vacancies, taken at a pure element's chemical potential or midway between the two and not at these records' narrower limits, were 51% off on average (2.25 eV, and at worst 101% too high, for Mo in MoSi₂) for 10 cases in TiC, ZrC, NbC, NiAl, MoSi₂, TiSi₂, CoSi₂ and TiN, and 9 were too high. That misses our mark for the values. The other functionals erred alike. The cell's size and the search's limits explain a part. The rest, which wasn't tested, is probably that real samples are off stoichiometry, and diffuse by clusters of defects or along boundaries. So diffusion in a real film may be many decades faster. The barrier wasn't checked apart from the other terms. In tests, a final mesh 1.6 times as dense moved 9 barriers by 0.01 eV on average (0.4% of their size, and 0.03 eV at most), and 21 vacancies' formation energies by 0.03 eV on average (1.4% of their size, and 0.13 eV at most). Cells of twice the size moved 14 barriers by 0.09 eV on average (3.0% of their size, and 0.39 eV at most), and 12 vacancies' formation energies by 0.07 eV on average (2.3% of their size, and 0.29 eV at most). VASP in our DFT code's place moved 7 barriers by 0.01 eV on average (0.3% of their size, and 0.02 eV at most), and 4 vacancies' formation energies by 0.01 eV on average (0.3% of their size, and 0.02 eV at most). The search can miss a lower path or form. Of 53 routes that a test searched again, twice as hard and with other potentials, 4 ended with a saddle or a resting form over 0.1 eV lower, and 2 with one that much higher, by up to 23% of the barrier. Binding energies are less sure in proportion. The denser mesh moved 7 of them by 0.03 eV on average (9% of their size, and 0.06 eV at most), and the larger cells moved 10 by 0.04 eV (10%, and 0.14 eV at most).", "host": {"name": "C49 TiSi₂", "structure": "ZrSi₂ type (C49)", "space_group": "Cmcm (63)", "r²SCAN lattice constants, Å": [3.527, 13.514, 3.565], "r²SCAN bulk modulus, GPa": 139, "supercell": "120 sites, at least 13.2 Å from their images", "formation energy, eV per atom": {"r²SCAN": -0.55, "PBEsol": -0.67, "RPBE": -0.52, "optB86b-vdW": -0.57}, "r²SCAN mean Bader charges, e": {"Ti": 1.25, "Si": -0.62}, "r²SCAN chemical potentials, in eV from the pure elements'": {"Ti-rich (where Si vacancies cost nothing)": {"Ti": -0.25, "Si": -0.7}, "Si-rich": {"Ti": -1.66, "Si": 0.0}}}, "values": {"migration barrier, eV": {"r²SCAN": 3.87, "PBEsol": 3.71, "RPBE": 3.43, "optB86b-vdW": 3.48}, "vacancy's formation energy, eV": {"against pure Ti": {"r²SCAN": 2.93, "PBEsol": 2.94, "RPBE": 2.6, "optB86b-vdW": 2.79}, "Ti-rich (where Si vacancies cost nothing)": {"r²SCAN": 2.68, "PBEsol": 2.94, "RPBE": 2.4, "optB86b-vdW": 2.79}, "Si-rich": {"r²SCAN": 1.27, "PBEsol": 0.93, "RPBE": 1.03, "optB86b-vdW": 1.09}}, "activation energy with equilibrium vacancies, eV": {"Ti-rich (where Si vacancies cost nothing)": {"r²SCAN": 6.42, "PBEsol": 6.81, "RPBE": 5.89, "optB86b-vdW": 6.36}, "Si-rich": {"r²SCAN": 5.01, "PBEsol": 4.79, "RPBE": 4.51, "optB86b-vdW": 4.67}}, "binding energy of the lowest pair, eV": {"r²SCAN": 0.14, "PBEsol": -0.15, "RPBE": -0.06, "optB86b-vdW": -0.1}, "activation energy at a fixed concentration of vacancies, eV": {"r²SCAN": 3.74, "PBEsol": 3.87, "RPBE": 3.48, "optB86b-vdW": 3.58}, "the path's highest hop that moves the guest": {"in which": "an atom of Ti moves 2.07 Å, an atom of Si moves 1.62 Å and the guest moves 1.58 Å", "its top over the lowest pair, eV": {"r²SCAN": 3.87, "PBEsol": 3.71, "RPBE": 3.43, "optB86b-vdW": 3.48}}, "directions": "That barrier is for travel along [1 0 0] or any equivalent. A vacancy that goes further than 6.0 Å from the guest wasn't tried, and might open more directions at that barrier.", "migration barrier within the (0 1 0) plane or any equivalent (an upper bound), eV": {"r²SCAN": 4.26, "PBEsol": 4.05, "RPBE": 3.77, "optB86b-vdW": 3.86}, "migration barrier in all three dimensions (an upper bound), eV": {"r²SCAN": 4.95, "PBEsol": 4.8, "RPBE": 4.4, "optB86b-vdW": 4.61}, "agreement": "r²SCAN, PBEsol, RPBE and optB86b-vdW put the migration barrier from 3.43 to 3.87 eV, a spread of 11% of r²SCAN's value."}, "rates": {"about": "Each is log₁₀ of a rate in s⁻¹, as ν exp(−E/kT) with that functional's energy. ν is 6.6 THz, the frequency in a sine-shaped well of the limiting hop's r²SCAN height, length and mass. That leaves out the entropy and the number of equivalent hops, which can add two or more decades, and an error of 0.1 eV is 0.75 decades at 400 °C.", "one pair's passages over the highest saddle": {"100 °C": {"r²SCAN": -39.5, "PBEsol": -37.3, "RPBE": -33.5, "optB86b-vdW": -34.2}, "400 °C": {"r²SCAN": -16.2, "PBEsol": -15.0, "RPBE": -12.8, "optB86b-vdW": -13.2}, "800 °C": {"r²SCAN": -5.4, "PBEsol": -4.6, "RPBE": -3.3, "optB86b-vdW": -3.5}}}, "the lowest form, in r²SCAN": {"form": "The guest lies off the sites, 1.87 Å from the nearest. Empty sites: Ti (2.7 Å from the guest), Ti (2.9 Å from the guest).", "guest's nearest atoms' distances, Å": {"Si": [2.12, 2.12, 2.13, 2.14, 2.15]}, "guest's Bader charge, e": -1.81, "guest's Bader volume, Å³": 16.0, "guest's moment, μB": 0.0, "relaxation volume, Å³": 5.8, "atoms around the guest (x y z from it, Å)": "Si 1.95 0.81 0.04; Si -0.12 -2.11 0.08; Si -0.03 0.88 -1.93; Si -2.02 0.68 0.10; Si -0.07 0.80 1.99; Ti 1.72 -1.26 -1.75; Ti 1.71 -1.26 1.84; Ti -1.79 -1.25 -1.77"}, "the highest saddle, in r²SCAN": {"on a hop in which": "an atom of Ti moves 2.07 Å, an atom of Si moves 1.62 Å and the guest moves 1.58 Å", "guest's nearest atoms' distances, Å": {"Si": [2.11, 2.19, 2.24, 2.24, 2.53]}, "guest's Bader charge, e": -0.89, "guest's Bader volume, Å³": 13.4, "guest's moment, μB": 0.0, "relaxation volume, Å³": 10.7, "atoms around the guest (x y z from it, Å)": "Si 1.71 0.71 -1.03; Si -0.42 -0.79 2.00; Si -0.26 -1.97 -1.04; Si -1.98 0.59 -0.86; Si 1.43 -1.90 0.84; Si 1.48 2.15 0.87; Ti -0.22 0.07 -2.75; Ti -0.23 2.82 -0.90; Si -1.99 2.21 0.89; Si 1.52 0.65 2.68; Si -2.01 -2.32 1.07; Ti 3.31 0.05 0.89; Si -2.06 0.73 2.71"}, "path": {"about": "Energies here are r²SCAN's with the quicker settings, over form A, which is the lowest with the final ones. These hops can be repeated without end, and each round advances the guest by 1.76 Å along [1 0 0] on average.", "forms": {"A": {"energy, eV": 0.0, "form": "The guest lies off the sites, 1.87 Å from the nearest. Empty sites: Ti (2.7 Å from the guest), Ti (2.9 Å from the guest)."}, "B": {"energy, eV": 0.04, "form": "The guest lies off the sites, 0.81 Å from the nearest. Empty sites: Ti (0.8 Å from the guest), Ti (3.9 Å from the guest)."}, "C": {"energy, eV": 3.69, "form": "The guest lies off the sites, 0.87 Å from the nearest. Empty or shared sites: Ti (0.9 Å from the guest), Si (3.4 Å from the guest), Ti (5.3 Å from the guest), Ti (5.3 Å from the guest). An atom of Si lies off the sites, 2.21 Å from the guest. An atom of Ti (4.4 Å from the guest) lies off the sites, 2.39 Å from an atom of Si."}}, "hops": [{"from": "A", "to": "B", "in which": "the guest moves 2.14 Å", "top, eV": 1.99}, {"from": "B", "to": "C", "in which": "an atom of Ti moves 2.07 Å, an atom of Si moves 1.62 Å and the guest moves 1.58 Å", "top, eV": 3.84}, {"from": "C", "to": "B", "in which": "an atom of Ti moves 2.07 Å, an atom of Si moves 1.62 Å and the guest moves 1.58 Å", "top, eV": 3.84}, {"from": "B", "to": "A", "in which": "the guest moves 2.19 Å", "top, eV": 2.04}]}, "run_times": ["r²SCAN relaxation of the perfect supercell, in our DFT code (120 atoms): 64 s on 16 vCPUs (AMD EPYC).", "r²SCAN single points at the full cutoff, on the fine mesh with a search for lower electronic states, and on the coarse mesh, in our DFT code, 10 runs (119 to 120 atoms): 31 to 49 s each on one H100.", "single points in PBEsol, RPBE, optB86b-vdW, in our DFT code, 4 runs (119 to 120 atoms): 10 to 49 s each on one H100.", "relaxations of a reference crystal or molecule in each functional, in our DFT code, 8 runs (1 to 8 atoms): 6 to 86 s each on 8 vCPUs (AMD EPYC).", "a search for forms and paths with the learned potential PET-OMat-S 1.0, which only proposes structures (119 atoms): 1,650 s on 8 vCPUs (Intel Xeon).", "a stretch of the search for the lowest path, which is many r²SCAN relaxations and elastic bands, in our DFT code, 2 runs (119 atoms): 962 to 1,459 s each on one H100.", "a search for forms and paths with the learned potential PET-MAD-S 1.6, which only proposes structures (119 atoms): 5,143 s on 8 vCPUs (AMD EPYC).", "a search for single sites' forms with the learned potential PET-OMat-S 1.0, which only proposes structures, 2 runs (119 to 120 atoms): 72 to 320 s each on 4 vCPUs (AMD EPYC, Intel Xeon).", "r²SCAN relaxations of one site, in our DFT code, 2 runs (119 to 120 atoms): 164 to 196 s each on 8 vCPUs (AMD EPYC, AMD EPYC 9755)."]}